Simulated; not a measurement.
{"formula": "LuNiSi3", "space_group": "Cmmm", "property": "relaxed structure and ground state", "method": {"name": "PBE0", "program": "dft", "in_general": "The crystal is relaxed with density functional theory in a plane-wave PAW code, using PBE0, a hybrid functional with a quarter of exact exchange, with spin. DFT starts from a learned potential's guess (PET-MAD or PET-OMat) where that lies near the starting structure, and from the starting structure too where the guess goes far. A few collinear magnetic orders are tried wherever a moment survives, and the relaxation keeps the starting symmetry unless such an order lowers it. All this is at 0 K, for perfectly ordered crystals, without zero-point energy, spin–orbit coupling, a Hubbard U or long-range dispersion forces. Here r²SCAN relaxes each crystal first and searches its magnetic orders. PBE0 then relaxes it again on a coarser k-mesh, and its energy is corrected to the usual mesh by the change that r²SCAN shows between the two. In HSE06, where we tested it, that leaves an error of about 2 meV per atom in an insulator, and up to 20 in a metal. Where both functionals give a crystal no moments and a gap of over 0.15 eV, and r²SCAN shows that the coarser mesh displaces its structure, that is corrected in the same way.", "caveats": ["Elemental Ni's magnetic order and energy are in doubt, since its d orbitals have several states. In our tests in HSE06, a ferromagnet of lower symmetry lay 0.05 eV per atom below the cubic one that was compared."]}, "notes": ["PBE0 began from r²SCAN's result, and ran on a coarser k-mesh. Its energy is corrected to the usual mesh by the change that r²SCAN shows between the two, which in a metal leaves it uncertain by 5 to 20 meV per atom.", "Elemental Ni's magnetic order and energy are in doubt, since its d orbitals have several states. In our tests in HSE06, a ferromagnet of lower symmetry lay 0.05 eV per atom below the cubic one that was compared."], "structure": {"cell": {"a": 3.875, "b": 20.751, "c": 3.882}, "sites": [["Lu", "4i", 0, 0.1691, 0], ["Ni", "4j", 0, 0.3892, 0.5], ["Si", "4i", 0, 0.4436, 0], ["Si", "4j", 0, 0.0566, 0.5], ["Si", "4j", 0, 0.282, 0.5]], "relaxed_in": "PBE0", "starting_structure": "a calculated one, made by putting other elements into a structure from the Materials Project or the Crystallography Open Database and relaxing it with the learned potential PET-OMat", "before_relaxation": {"space_group": "Cmmm", "cell": {"a": 3.9, "b": 20.85, "c": 3.896}, "sites": [["Lu", "4i", 0, 0.1686, 0], ["Ni", "4j", 0, 0.3879, 0.5], ["Si", "4i", 0, 0.4437, 0], ["Si", "4j", 0, 0.0565, 0.5], ["Si", "4j", 0, 0.2814, 0.5]]}}, "values": {"volume_Å3_per_atom": 15.61, "density_g_per_cm3": 6.76, "formation_energy_eV_per_atom": -0.686, "band_gap_eV": 0.0, "magnetic_order": "none"}, "notes_on_the_results": {"notes": ["Relaxed LuNiSi₃: space group Cmmm, 10 atoms in the primitive cell, 15.61 Å³ per atom, 6.76 g/cm³", "Neighbours: Lu has 10 Si (4 at 2.92 and 6 at 3.04 Å) and 4 Ni at 3.00 Å. Ni has 5 Si (1 at 2.22, 2 at 2.24 and 2 at 2.25 Å) and 4 Lu at 3.00 Å. Si1 has 2 Ni at 2.25 Å, 1 Si at 2.34 Å and 2 Lu at 3.04 Å [4 more Si at 2.74 Å]. Si2 has 2 Ni at 2.24 Å, 1 Si at 2.35 Å and 2 Lu at 3.04 Å [4 more Si at 2.74 Å]. Si3 has 1 Ni at 2.22 Å, 2 Si at 2.35 Å and 6 Lu (4 at 2.92 and 2 at 3.04 Å). The shortest Lu–Lu distance is 3.87 Å and Ni–Ni 3.87 Å.", "Formation energy: −0.686 eV per atom, from hcp Lu (space group P6_3/mmc, ferromagnetic in the lowest state that our search found in PBE0, unlike the real metal), fcc Ni (space group Fm-3m, antiferromagnetic in the lowest state that our search found in PBE0, unlike the real metal) and Si (space group Fd-3m).", "Magnetism: no moments. No lower state with moments came from a search in r²SCAN, or from a start with high spins in PBE0.", "r²SCAN had relaxed the crystal to 15.62 Å³ per atom.", "Band gap (PBE0): none, so it is a metal."]}, "run_times": {"this_calculation": ["The learned potential PET-OMat, first guess at the structure, which DFT may not use (10 atoms): 8 s on 4 vCPUs (AMD EPYC).", "r²SCAN single point, 7 runs (10 atoms): from 9 s (100 k-points) to 39 s (640 k-points) on 4 vCPUs (Intel Xeon), summing to 2.6 min.", "r²SCAN relaxation, 2 runs (10 atoms): 10 s (640 k-points, 4 steps) and 11 s (240 k-points, 5 steps) on 16 vCPUs.", "PBE0 single point, 3 runs (10 atoms, 100 k-points): from 81 s to 4.0 min (spin-polarised) on 16 vCPUs (Intel Xeon), summing to 8.8 min.", "PBE0 relaxation (10 atoms, 100 k-points, 5 steps): 5.9 min on 16 vCPUs (AMD EPYC).", "Together these used 4.2 vCPU-hours."]}}